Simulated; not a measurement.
{"formula": "Ni5Pt2Ga2", "space_group": "C2/m", "property": "magnetocrystalline anisotropy and orbital moments", "method": {"name": "r²SCAN with spin–orbit coupling, in the projected form, by second variation, summed by tetrahedra, without the spins' canting", "program": "dft", "known_error": "On 20 ferromagnetic metals in our tests, given their measured structures and orders, it had the measured easy direction for 16 and the anisotropy constant within a factor of two for 10, but another order can reverse its sign. r²SCAN has no unique form for spins that can tilt. On 60 random magnets with small cells, in the DFT code but with smearing, older PAW data and coarser k-meshes, the spin–orbit part in its multicollinear form, which we trust less, differed from the projected form's by a median of 21%, and had the other sign for 6."}, "notes": ["The anisotropy field is 2K/M, the magnetic hardness is √(K/μ₀M²), and the bound on the energy product is for a coercivity as large as that field.", "With so heavy an element, second variation can be a third off a self-consistent result.", "The anisotropy is for 0 K, and includes the dipolar energy. We haven't tested the orbital moments against measurements.", "An element's sites are numbered as they come in the structure.", "The remaining notes are on the crystal's structure and ground state.", "r²SCAN can give a metal moments that are too large, or that the real one lacks, and can choose the wrong order."], "caution": "The crystal's structure or ground state is in some doubt; see the notes after the results.", "values": {"anisotropy_constant_MJ_per_m3": 0.8, "anisotropy_energy_meV_per_magnetic_atom": 0.18, "easy_axis": "[1 0 0.82]", "hard_axis": "b", "direction_is_clear_of_the_k_point_error": true, "anisotropy_field_T": 8.9, "magnetic_hardness_parameter": 4.41, "bound_on_the_energy_product_kJ_per_m3": 10, "spin_magnetisation_T": 0.23, "orbital_moments_μB": {"spins along [1 0 0.82]": {"Ni1": 0.02, "Ni2": 0.042, "Ni3": 0.018, "Pt": 0.032, "Ga": -0.003}, "spins along [−0.07 0 1]": {"Ni1": 0.016, "Ni2": 0.025, "Ni3": 0.013, "Pt": 0.038, "Ga": -0.001}}}, "structure": {"cell": {"a": 11.139, "b": 3.572, "c": 5.856, "beta": 108.15}, "sites": [["Ni", "2a", 0, 0, 0], ["Ni", "4i", 0.2244, 0, 0.3248], ["Ni", "4i", 0.3322, 0, 0.9969], ["Pt", "4i", 0.441, 0, 0.6718], ["Ga", "4i", 0.1239, 0, 0.6898]], "relaxed_in": "r²SCAN", "starting_structure": "a calculated one from the Alexandria database"}, "ground_state": {"method": "r²SCAN", "program": "dft", "energy_above_hull_meV_per_atom": 81, "magnetic_order": "ferromagnetic", "kind_of_order_is_decided_in_this_method": false}, "notes_on_the_results": {"notes": ["Spin–orbit coupling is added to the collinear state by second variation. In r²SCAN the spin moments within atomic spheres are Ni1 0.68, Ni2 0.46, Ni3 0.30, Pt 0.11 μB.", "The easiest direction is [1 0 0.82]. Spins along [−0.07 0 1] cost 0.185 meV per magnetic atom more, and along b, the hardest, 0.339. The barrier between the first two is K = 0.80 MJ/m³, to within about 0.12 from the k-points and how they are summed.", "In meV per magnetic atom, the energy along [−0.07 0 1] less that along [1 0 0.82] is made of +0.130 from spin–orbit coupling in second variation with smearing, +0.053 from removing the smearing and +0.001 from the dipolar fields between the atoms (without a sample's shape). Half the change in each element's spin–orbit energy is Ni +0.183, Pt −0.041, Ga +0.003. That splits what two elements cause together equally between them, and would add up to the first part if second order were exact.", "Orbital moments are means over a site's atoms, projected on orthogonalised (Löwdin) atomic orbitals, in second variation, and positive where parallel to the atom's spin.", "The dipolar part is summed over the spin density of the run without spin–orbit coupling. It leaves out each atom's field on itself, taking an atom to be all the points that lie nearest to it.", "In its projected form, r²SCAN sees the spin density only along the direction that is being tested, so a tilt of the spins away from that direction has no exchange field. Symmetry lets the spins cant when they lie along some of these directions. The projected form leaves out the energy of that canting, which can exceed the whole anisotropy, and reverse its sign.", "The finest k-mesh has 11,664 points. The directions' energies are summed on it by tetrahedra, which have no smearing but converge more slowly with the k-mesh. The density, the spin and orbital moments and the elements' shares have a Gaussian smearing of 0.1 eV. The PAW data and the cutoff, of 627 eV, are the defaults of the DFT code.", "The remaining notes are on the crystal's structure and ground state.", "The magnetic order is undecided, since the lowest states are too close to rank with confidence."]}, "run_times": {"this_property": ["r²SCAN single point (9 atoms, 432 k-points, spin-polarised): 40 s on 8 vCPUs (Intel Xeon).", "NumPy and SciPy, dipolar sum over the spin density: 4 s on 8 vCPUs (Intel Xeon).", "r²SCAN single point with force-theorem magnetic anisotropy, continued from the converged state, 2 runs (9 atoms, 432 k-points, spin-polarised): 5.8 min (3,456-point k-mesh for the non-self-consistent bands) and 17 min (11,664-point k-mesh for the non-self-consistent bands) on 8 vCPUs (Intel Xeon).", "Together these used 3.1 vCPU-hours."]}}